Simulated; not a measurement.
{"formula": "Ba8In6O17", "space_group": "C2/m", "property": "vacancy", "of": {"defect": "In vacancy", "charge": 0}, "method": {"name": "r²SCAN supercell, relaxed in a fixed cell", "program": "dft", "known_error": "In 25 pure metals the vacancy's energy was 0.3 eV from the measured one on average and up to 1.1 eV off, and five vacancies other than O's in compounds with a gap were 0.2 to 1.1 eV too low; no alloy or metallic compound was checked, and of magnetic compounds only two oxides, whose O vacancies were 0.3 and 0.9 eV too high."}, "notes": ["Only the neutral defect was calculated, though in a crystal with a gap a charged one may cost less.", "An element's sites are numbered in the order in which the structure lists them.", "The remaining notes are on the crystal's structure and ground state.", "The gap of an oxide of Zn, Cd, In or tetravalent Sn in r²SCAN is often half the real one."], "caution": "Some of these results are doubtful; see the notes after them.", "structure": {"cell": {"a": 6.122, "b": 29.406, "c": 6.107, "beta": 90.07}, "sites": [["Ba", "8j", 0.2429, 0.2055, 0.7654], ["Ba", "8j", 0.2431, 0.4316, 0.2573], ["In", "4i", 0.2368, 0, 0.2361], ["In", "8j", 0.229, 0.3598, 0.726], ["O", "2a", 0, 0, 0], ["O", "2b", 0, 0.5, 0], ["O", "2c", 0, 0, 0.5], ["O", "4g", 0, 0.3629, 0], ["O", "4h", 0, 0.1339, 0.5], ["O", "4h", 0, 0.3415, 0.5], ["O", "8j", 0.1841, 0.2074, 0.1946], ["O", "8j", 0.189, 0.432, 0.6927]], "relaxed_in": "r²SCAN", "starting_structure": "a calculated one from the Materials Project"}, "values": {"formation_energy_with_its_atom_put_in_its_element_eV": null, "element_as": null, "change_of_net_moment_muB": null}, "ground_state": {"method": "r²SCAN", "program": "dft", "energy_above_hull_meV_per_atom": 80, "magnetic_order": "none"}, "notes_on_the_results": {"notes": ["Those differ slightly, which adds to the error of any difference between the runs, and can by itself fail a check.", "Its energy isn't settled. Of the 88 atoms over 5.1 Å away, it moves 14 by more than the 0.5 Å that is allowed. The largest such move is O's 2.74 Å, so the supercell may be too small for it, or the crystal unstable. The crystal itself has a lower form, into which the defect lets it relax. With the atom put back, the supercell of 124 atoms relaxes to 19 meV per atom under the crystal, or 2.33 eV in all. There O has moved furthest, by 2.61 Å, and to within 0.1 Å the space group is P1. In a supercell of 124 atoms that repeats every 12.2 Å, the calculation gave 2.91 eV for the vacancy on In1, against tetragonal In (space group I4/mmm). The vacancy is set against the supercell relaxed without it, which lies 2.33 eV under the undistorted crystal. The cell's net moment changed by 1.00 μB. A lone vacancy's energy in this crystal may be very different, so nothing here counts as a value. A learned potential (PET-OMat) finds the crystal itself ready to distort, as DFT does, so DFT started from the undistorted crystal. There was no general search for other minima, and one may be lower. 24 further starting structures for DFT had a new bond between two of the vacancy's anions, or one anion moved into the empty site. One of the first kind gave the lowest form. Its lead over the other forms may include the crystal's own gain.", "The remaining notes are on the crystal's structure and ground state.", "The crystal's relaxation began in space group P-1 with 31 atoms in the primitive cell, and ended within 0.03 Å of the higher symmetry of space group C2/m."]}, "run_times": {"this_property": ["The learned potential PET-OMat, relaxations of a supercell with a vacancy (123 atoms, 3 defect positions): 4.2 min on 16 vCPUs (AMD EPYC).", "r²SCAN relaxation in a fixed cell, 55 runs (8 k-points): from 4.8 min (124 atoms, 14 steps) to 16 min (123 atoms, spin-polarised, 18 steps) on 16 vCPUs (AMD EPYC), summing to 7.4 h.", "r²SCAN single point, 59 runs: from 14 s (31 atoms, 32 k-points) to 8.3 min (123 atoms, 3×3×3 k-mesh, spin-polarised) on 16 vCPUs (AMD EPYC), summing to 2.8 h.", "r²SCAN single point (123 atoms, 8 k-points, spin-polarised): 15 min on 16 vCPUs (AMD EPYC).", "Together these used 169 vCPU-hours.", "Its runs, timed or not, include those on the perfect crystal, but not any shared ones behind its element's energy."]}}